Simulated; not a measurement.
{"formula": "Hf5NiSb3", "space_group": "P6_3/mcm", "property": "Mössbauer parameters", "of": {"nucleus": "121Sb"}, "method": {"name": "r²SCAN", "program": "dft", "known_error": "In our tests its isomer shifts missed 16 measured ones by 0.5 mm/s on average, and its quadrupole couplings missed 83 measured ones of various elements, three of them Sb's, by 10% in the median."}, "notes": ["The parameters are for atoms at rest. Velocities are for the γ ray of 37.13 keV. The coupling is eQVzz, for the ground level's tabulated quadrupole moment Q of −543 mb (Stone, IAEA, INDC(NDS)-0833, 2021).", "The isomer shift is against InSb, from the density at the nucleus by a straight line that is fitted to the measured shifts of 16 sites. In our tests that line put InSb itself at +0.47 mm/s, and not at zero. How well it ranks similar crystals hasn't been tested.", "Spin–orbit coupling is left out, which can move the gradients at and beside Hf and Sb. In our tests it moved some heavy elements' by next to nothing, and Bi's in Bi₂Se₃ by over half.", "Where the asymmetry is near 1, the signs and Vzz's axis say little."], "values": {"sites": {"Sb": {"isomer_shift_mm_per_s": 2.09, "quadrupole_coupling_mm_per_s": 1.78, "Vzz_1e21_V_per_m2": -4.07, "asymmetry": 0.83, "Vzz_axis": "at right angles to c"}}}, "structure": {"cell": {"a": 8.536, "c": 5.692}, "sites": [["Hf", "4d", "1/3", "2/3", 0], ["Hf", "6g", 0.2552, 0, 0.25], ["Ni", "2b", 0, 0, 0], ["Sb", "6g", 0.6106, 0, 0.25]], "relaxed_in": "r²SCAN", "starting_structure": "a calculated one from the Materials Project"}, "ground_state": {"method": "r²SCAN", "program": "dft", "energy_above_hull_meV_per_atom": 11, "magnetic_order": "none"}, "notes_on_the_results": {"notes": ["By Löwdin's projections, Sb's valence shell holds 1.43 s and 3.61 p electrons, of which the p orbital along the axis of Vzz holds 1.22 electrons, and the two across it 1.19 each on average. These counts move charge from anions to cations, so they compare only between sites with like neighbours, and to about 0.03 electron. In our tests an imbalance of under 0.2 electron followed the gradient poorly. In a few test crystals an s electron was worth about −19 mm/s of shift, and a p electron +1."]}, "run_times": {"this_property": ["r²SCAN single point with electric field gradients, 2 runs (18 atoms): 21 s (324 k-points) and 38 s (704 k-points) on 16 vCPUs (AMD EPYC).", "r²SCAN single point (18 atoms, 324 k-points): 33 s on 16 vCPUs (AMD EPYC).", "Together these used 25 vCPU-minutes."]}}